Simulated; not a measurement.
{"formula": "Li5BrCl4", "space_group": "C2/m", "property": "spin–orbit splittings at the band edges", "method": {"name": "r²SCAN with spin–orbit coupling", "program": "dft", "known_error": "In our tests on 11 semiconductors with no atom heavier than tellurium, r²SCAN's split-off energies were typically 5% under the measured ones (in Carrier and Wei, arXiv:cond-mat/0403409), while its gaps are usually too narrow, and its spin splittings have had only one test against measurement (Sakano et al., arXiv:1205.3005)."}, "notes": ["The bands, and so the gap, were made self-consistent with spin–orbit coupling, with no atom moved.", "The crystal has an inversion, which with time reversal keeps every level twofold, so no band's spins are split.", "Coordinates of k are in the reciprocal axes of the conventional cell.", "The remaining notes are on the crystal's structure and ground state.", "The gap of a halide in r²SCAN is typically 25 to 35% too narrow, by our tests."], "values": {"r²SCAN_gap_without_the_coupling_eV": 6.41, "r²SCAN_gap_with_the_coupling_eV": 6.37, "valence_top_at": "zone-boundary point k = (1, 0, −0.5)", "conduction_bottom_at": "Γ", "valence_spin_splitting_meV": 0, "valence_spin_splitting_coefficient_α_eV_Å": 0, "conduction_spin_splitting_meV": 0, "conduction_spin_splitting_coefficient_α_eV_Å": 0}, "structure": {"cell": {"a": 12.173, "b": 3.671, "c": 8.998, "beta": 119.49}, "sites": [["Li", "2a", 0, 0, 0], ["Li", "4i", 0.2046, 0, 0.8088], ["Li", "4i", 0.3956, 0, 0.6082], ["Br", "2c", 0, 0, 0.5], ["Cl", "4i", 0.1978, 0, 0.2966], ["Cl", "4i", 0.3987, 0, 0.0955]], "relaxed_in": "r²SCAN", "starting_structure": "a calculated one from the Alexandria database"}, "ground_state": {"method": "r²SCAN", "program": "dft", "energy_above_hull_meV_per_atom": 8, "magnetic_order": "none"}, "notes_on_the_results": {"notes": ["Without the coupling, neither edge is a threefold level that lies clear of the other bands, so no split-off energy is given."]}, "run_times": {"this_property": ["r²SCAN+SOC single point with band energies (10 atoms, 54 k-points, with a search for the band edges over many further k-points): 11 s on 16 vCPUs (Intel Xeon)."]}}